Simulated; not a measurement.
{"formula": "MgGeBr4", "space_group": "C2/m", "property": "orbital make-up of the electronic states", "method": {"name": "r²SCAN+rVV10, with Löwdin's projections of the states", "program": "our DFT code", "known_error": "In our tests on 61 crystals, our DFT code and VASP agreed within 0.05 eV on a centre and 1 point on a share nine times in ten, but another choice of orbitals often changes a share by 10 to 60% of itself, and typically moves a centre by 0.1 eV, or by 0.3 for an early metal's d and 0.7 for a metal's p."}, "notes": ["Our DFT code projects the states on free atoms' orbitals, made orthogonal by Löwdin's method, and our own script averages over energy, so counts and shares are approximate.", "A shell's centre is the mean energy of the middle 80% of its filled states, over all its element's atoms, and its marks are the means around their 10% and 90% points. Its count includes its share of the bonds, so a formally empty shell has one too.", "Energies are from the valence-band top, and states are counted down to −17 eV. A shell may have gaps between its marks, so its centre is a mean and needn't be a level. Weight in a distant band can pull a mark far out, and the centre too.", "The shares of the highest filled and the lowest empty state are means over any states that are degenerate with them. Those within 0.3 eV can differ, since a flatter band nearby can outweigh that state.", "The rest of the states lies in shells that aren't named, such as most elements' outer s, or in no orbital, as between the atoms. Most metals' empty p shells aren't projected on, so their neighbours' counts and shares take in part of that weight.", "These states are calculated without spin–orbit coupling, which would split Br 4p.", "The remaining notes are on the crystal's structure and ground state.", "The gap of a halide in r²SCAN+rVV10 is typically 25 to 35% too narrow, by our tests."], "values": {"filled_shells": {"Ge 4s": {"electrons_per_atom": 2.0, "centre_eV": -6.23, "lower_mark_eV": -8.9, "upper_mark_eV": -0.4}, "Ge 4p": {"electrons_per_atom": 1.6, "centre_eV": null, "lower_mark_eV": null, "upper_mark_eV": -2.5}, "Br 4p": {"electrons_per_atom": 5.5, "centre_eV": -2.64, "lower_mark_eV": -4.3, "upper_mark_eV": -1.3}}, "shares_within_0.3_eV_of_the_valence_band_top_percent": {"Br 4p": 74, "Ge 4s": 25, "the rest": 1}, "shares_within_0.3_eV_of_the_conduction_band_bottom_percent": {"Ge 4p": 74, "Br 4p": 14, "the rest": 13}, "shares_of_the_highest_filled_state_percent": {"Br 4p": 74, "Ge 4s": 25, "the rest": 1}, "shares_of_the_lowest_empty_state_percent": {"Ge 4p": 76, "Br 4p": 10, "the rest": 14}}, "structure": {"cell": {"a": 14.239, "b": 3.901, "c": 6.854, "beta": 118.25}, "sites": [["Mg", "2a", 0, 0, 0], ["Ge", "2d", 0, 0.5, 0.5], ["Br", "4i", 0.1246, 0, 0.8053], ["Br", "4i", 0.3789, 0, 0.7249]], "relaxed_in": "r²SCAN+rVV10", "starting_structure": "a calculated one from the Alexandria database"}, "ground_state": {"method": "r²SCAN+rVV10", "program": "our DFT code", "energy_above_hull_meV_per_atom": 14, "magnetic_order": "none"}, "notes_on_the_results": {"notes": ["Part of Ge 4p lies far down, among the s bands, which pull its lower mark down to −14.6 eV, and can pull its centre too, which comes out at −4.67 eV, so neither is given as a value."]}, "run_times": {"this_property": ["Our DFT code, r²SCAN+rVV10 single point with density of states (6 atoms, 196 k-points, 2,025-point k-mesh for the density of states): 22 s on 16 vCPUs (Intel Xeon)."]}}